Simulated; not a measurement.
{"property": "capture of carriers at a defect's level", "host": "wurtzite GaN", "formula": "GaN", "space_group": "P6_3mc", "defect": "B on a site of Ga next to an interstitial Ga", "symbol": "B_Ga–Ga_i", "level": "(0/-1)", "series": ["Capture at the levels of B_Ga–Ga_i in wurtzite GaN", "Capture at the (0/-1) level of B_Ga in wurtzite GaN, alone and with a neighbouring defect", "Capture at the (0/-1) level of Ga_i in wurtzite GaN, alone and with a neighbouring defect"], "method": "Every value is calculated by DFT, and not measured, in our plane-wave PAW DFT code. Each is under its method's name: the screened hybrid HSE06; DD-r²SCAN, which is r²SCAN with a share of 1/ε∞ = 0.184 of unscreened exact exchange; the middle-range hybrid HISS; or plain r²SCAN, whose gap is too narrow. The cell has 156 sites, on r²SCAN's lattice, with one mean-value k-point and smooth cutoffs centred on 480 eV (HSE06 and HISS) and 510 eV (DD-r²SCAN and r²SCAN). Each charge's start came from a search of many sites, shapes and spins in r²SCAN and HSE06, on an earlier build. HSE06 relaxed those starts. To find two states that a downhill path joins, one charge's structure is then given the other charge and relaxed. Each method relaxed both states at those spins, and followed each along the line through the minima, with closed shells kept unpolarised. Lower electronic states were searched for at both minima's structures, and not at the other points. The points take a looser SCF tolerance than the default, which moved a test's energy by under 0.2 meV. Where the carrier leaves its orbital on the defect, the difference of the two curves is extended as a straight line. Levels have Kumagai and Oba's correction (Phys. Rev. B 89, 195205), and count from that method's own band edges. The ions beyond the cell are added, as a second vibration that a point charge displaces, to the relaxation energies, Huang–Rhys factors, light, barriers and cross-sections. Cross-sections follow Alkauskas, Yan and Van de Walle (Phys. Rev. B 90, 075202), on each method's anharmonic curves. All take HSE06's electron–phonon coupling with the bands within 26 meV of the edge, uncorrected for the cell's charge, and a point charge's Sommerfeld factor at HSE06's harmonic mean mass. That analysis is by our own code. There is no spin–orbit coupling, dispersion term, vibrational entropy or narrowing of the gap by vibrations.", "lab_check": {"result": "This kind missed most of the marks that were set before it was compared with measurements. Only its levels passed. The figures are HSE06's, mostly for Si, Ge and GaN, and no gate oxide or silicon nitride was checked.", "levels": "Passed in HSE06 and DD-r²SCAN, and missed in the other two. 55 of 57 were found, and missed by 0.13 eV on average (10% of the gap), and by up to 0.67. DD-r²SCAN's missed by 0.13, HISS's by 0.18 and r²SCAN's by 0.28. Differences within a host missed by 0.14 eV, which is 90% of their mean size, though those over 0.2 eV had the right sign in 93% of pairs. The only three in oxides (Ga₂O₃ and ZnO) were all about 0.4 eV too shallow (34 to 71% of their depth). HSE06's gaps of GaN and AlN are 8% too narrow, and the other hybrids' 5 to 16% too wide. Oxides' gaps may be further off.", "relaxation_energies": "Missed. 20 were too large by 0.17 eV on average (53% of the measured mean), as an offset and not a factor, and the other hybrids' were larger still. In GaN about 0.07 eV of that comes from how the measured ones are defined. Changes within a host were good to 28%, and those over 0.1 eV had the right sign in 96% of pairs. Ten phonon energies were 37% too low, largely as they leave out the ions beyond the cell.", "light": "Missed. All 16 energies were too low, by 0.45 eV on average (17%; DD-r²SCAN's missed by 12% and HISS's by 11%) and by up to 1.3 in ZnO, though changes over 0.2 eV within a host all had the right sign. Ten widths in GaN were within 11% on average, but their order was unreliable.", "cross_sections": "Missed badly. 30 of 44 got a value. The 16 that release under three times their relaxation energy were off by a median factor of 10, and by up to 10⁵. The other 14 were off by a median factor of about 6,000, and by up to 10¹⁰ or more, nearly all too low, as were all 7 at attractive centres.", "barriers": "Missed. The cross-sections' own had a value for only 11, which missed by 0.02 eV on average, or as much as their size. Of the 16 classical barriers on the curves, 8 were under 0.1 eV, and the rest were 0.12 to 2.3 eV. So a high barrier or a small cross-section here doesn't show that the real capture is slow."}, "known_error": "A random sample, of 69 levels of 25 defects, was repeated in HSE06 in a cell about twice as large, at one k-point. In gaps over 2 eV the levels moved by 0.3% of the gap on average, the relaxation energies by 1.5% of their mean and the barriers by 5% of theirs. In narrower gaps those were 1.3%, 7% and 27%, the last mostly in a few cases. Cross-sections typically moved under twofold, but at worst by over 10⁵ (in Ge). By the later, fuller set of those repeats, about one in nine distances between the minima, and one in seven Huang–Rhys factors, moved by 10% or more. Searching 26 crossings in all coordinates changed their barriers by about 20% of their mean, and lowered 5 by over 0.1 eV. In a small cell, VASP's HSE06 repeated 172 sums of the two relaxation energies to 0.3% of their mean in the wider gaps, and to 0.5% in the narrower. In one more it ended in another electronic state, and was 55% higher. A barrier that rests on an extended curve is rough. Searching 61 defects again, with three times the random moves, found a lower state at 7 of their 183 stable charges (4%).", "definitions": "Q is the mass-weighted distance along the straight line from the higher charge's minimum (x = 0) to the lower's (x = 1). A charge's relaxation energy is its energy at the other's structure above its own minimum. Its phonon energy is from the cell's curvature along Q about that minimum, and its Huang–Rhys factor counts the phonons in its relaxation. A barrier on the curves is the least classical energy at which the two states meet, with the carrier at its band's edge. Tunnelling or a crossing off the line can make a real activation energy far lower, and a repulsive centre's field adds to it. Marcus's is (released − λ)²/4λ, for the mean relaxation energy λ, where the two are within twofold. A capture is inverted if it releases more than the final charge's relaxation energy. Light's energies are vertical ones, between the level and that band's edge. They're given where they lie in the gap and both charges keep the carrier on the defect, and don't show that it glows. A width is at half height, for a Gaussian. It takes one vibration along the line for all those in the cell, and so is narrower than they would give wherever soft and stiff ones both take part. A cross-section is for direct capture by many phonons alone, into one final structure, and is the coefficient over √(3kT/m), with the density-of-states mass. It leaves out capture through excited or hydrogen-like states, other vibrations, Auger capture and light, so a real one can be far larger. The carrier is taken to be in its band, though many oxides trap holes by themselves. A host's atom between the sites, with an empty site beside it, has sometimes just swung aside by about 1 Å, with its bonds whole. A small v is a vacancy.", "notes_with_values_in_HSE06_unless_they_name_another_method": ["Some of these results are doubtful; see the notes after them."], "band_gap_eV": {"HSE06": 3.21, "DD-r²SCAN": 3.69, "HISS": 4.06, "r²SCAN": 2.36}, "level_above_valence_band_eV": {"HSE06": 3.14, "DD-r²SCAN": 3.42, "HISS": 3.56, "r²SCAN": 2.61}, "distance_between_the_minima_u½Å": {"HSE06": 2.67, "DD-r²SCAN": 2.89, "HISS": 3.02, "r²SCAN": 2.75}, "longest_move_of_an_atom_Å": {"HSE06": 0.3, "DD-r²SCAN": 0.35, "HISS": 0.37, "r²SCAN": 0.33}, "part_of_each_relaxation_energy_from_ions_beyond_the_cell_eV": 0.14, "states": [{"charge": 0, "net_spin_μB": 1, "structure_in_HSE06": "One B lies 0.39 Å from a 4-fold site of N, with 1 N at 1.32 Å and 2 Ga at 2.00 to 2.02 Å. Of the host's other atoms, these have drawn apart: Ga–N from 1.95 to 2.98 Å and Ga–N from 1.95 to 2.75 Å.", "relaxation_energy_eV": {"HSE06": 0.77, "DD-r²SCAN": 0.8, "HISS": 0.87, "r²SCAN": 0.72}, "phonon_energy_meV": {"HSE06": 26, "DD-r²SCAN": 25, "HISS": 25, "r²SCAN": 24}, "Huang_Rhys_factor": {"HSE06": 26.0, "DD-r²SCAN": 28.0, "HISS": 30.0, "r²SCAN": 25.0}}, {"charge": -1, "net_spin_μB": 0, "structure_in_HSE06": "One N lies between the sites, with 1 B at 1.39 Å and 3 Ga at 1.88 to 2.05 Å. One B lies 0.32 Å from a 4-fold site of N, with 1 N at 1.39 Å and 4 Ga at 1.96 to 2.46 Å. Those two atoms are 1.39 Å apart.", "relaxation_energy_eV": {"HSE06": 0.88, "DD-r²SCAN": 0.94, "HISS": 1.0, "r²SCAN": 0.75}, "phonon_energy_meV": {"HSE06": 37, "DD-r²SCAN": 39, "HISS": 39, "r²SCAN": 37}, "Huang_Rhys_factor": {"HSE06": 21.0, "DD-r²SCAN": 22.0, "HISS": 23.0, "r²SCAN": 18.0}}], "electron_capture": {"reaction": "B_Ga–Ga_i(0) + e⁻ → B_Ga–Ga_i(-1)", "centre": "neutral", "energy_released_eV": {"HSE06": 0.07, "DD-r²SCAN": 0.27, "HISS": 0.49, "r²SCAN": -0.24}, "barrier_on_the_curves_eV": {"HISS": 0.07}, "Marcus's_barrier_eV": {"HSE06": 0.17, "DD-r²SCAN": 0.1, "HISS": 0.05, "r²SCAN": 0.33}, "absorbed_light_that_frees_the_carrier_eV": {"HSE06": 0.84, "DD-r²SCAN": 1.07, "HISS": 1.37, "r²SCAN": 0.47}, "doubts_on_the_cross_section": "With the coupling at B_Ga–Ga_i(0) instead, HSE06 gives 2.5e-19 cm².", "direct_multiphonon_cross_section_at_300_K_cm²": {"HSE06": 2.2e-20, "DD-r²SCAN": 3.4e-19, "HISS": 3.7e-18, "r²SCAN": 1.8e-23}, "its_range_among_the_hybrids_in_decades": 2.2, "in_HSE06": {"coupling_eV_per_u½Å": 0.0028, "coupling_taken_at": "B_Ga–Ga_i(-1)", "Sommerfeld_factor_at_300_K": 1.0, "coefficient_at_300_K_cm³_per_s": 5.7e-13, "cross_section_cm²": {"150 K": 3.4e-22, "450 K": 1.1e-19}, "its_activation_energy_near_300_K_eV": 0.12}}, "hole_capture": {"reaction": "B_Ga–Ga_i(-1) + h⁺ → B_Ga–Ga_i(0)", "centre": "attractive", "energy_released_eV": {"HSE06": 3.14, "DD-r²SCAN": 3.42, "HISS": 3.56, "r²SCAN": 2.61}, "barrier_on_the_curves_eV": {"HSE06": "over 2.5", "DD-r²SCAN": "over 2.5", "HISS": "over 2.5", "r²SCAN": "over 2.5"}, "Marcus's_barrier_eV": {"HSE06": 1.62, "DD-r²SCAN": 1.87, "HISS": 1.84, "r²SCAN": 1.19}, "emitted_light_eV": {"HSE06": 2.37, "DD-r²SCAN": 2.62, "HISS": 2.69, "r²SCAN": 1.89}, "its_width_at_0_K_eV": {"HSE06": 0.4, "DD-r²SCAN": 0.39, "HISS": 0.4, "r²SCAN": 0.38}, "doubts_on_the_cross_section": "In HSE06 the capture releases over three times its relaxation energy, where one vibration gives far too little, and other routes usually take over. An attractive centre often captures much faster through its hydrogen-like states.", "direct_multiphonon_cross_section_at_300_K_cm²": {"HSE06": "under 1e-24", "DD-r²SCAN": "under 1e-24", "HISS": "under 1e-24", "r²SCAN": "under 1e-24"}, "in_HSE06": {"coupling_eV_per_u½Å": 0.014, "coupling_taken_at": "B_Ga–Ga_i(0)", "Sommerfeld_factor_at_300_K": 12.0}}, "agreement_between_methods": {"the_level_lies": {"in the gap's upper half": "HSE06, DD-r²SCAN and HISS", "outside the gap": "r²SCAN"}, "the_lower_barrier_on_the_curves_is": {"the electron's": "HSE06, DD-r²SCAN, HISS and r²SCAN"}, "the_electron's_capture_is": {"not inverted": "HSE06, DD-r²SCAN, HISS and r²SCAN"}, "the_hole's_capture_is": {"inverted": "HSE06, DD-r²SCAN, HISS and r²SCAN"}, "range_of_λ_among_the_hybrids_as_percent_of_its_mean": 13}, "atoms_in_HSE06": {"orbital_that_takes_the_carrier": "By Löwdin's projections at x = 0.5 and one k-point, which can make like atoms differ, it has 25% on N1 (mostly p), 22% on B1 (mostly p), 13% on Ga2 (mostly p) and 10% on Ga1 (mostly p), and 3% on the half of the atoms that is furthest from the defect.", "bonds_and_near_distances_that_change_most_Å_from_0_to_-1": ["N1–Ga5 2.518 → 2.054", "Ga5–N2 2.011 → 2.135", "Ga4–B1 2.536 → 2.465", "B1–Ga3 2.536 → 2.464", "N1–B1 1.315 → 1.386", "Ga2–B1 2.016 → 1.956"], "columns": "atom | place at x = 0, in Å from the defect's middle | move to x = 1, in Å | moments at x = 0 and 1, in μB | Bader charges likewise", "nearest_atoms": ["B1 | 0.00 0.00 0.00 | -0.01 0.00 0.14 | 0.17 0.00 | 0.54 0.37", "N1 | -0.82 0.47 0.91 | 0.05 -0.03 0.29 | 0.29 0.00 | -1.94 -1.99", "Ga1 | -0.22 0.13 -1.99 | -0.06 0.04 0.15 | 0.11 0.00 | 1.43 1.30", "Ga2 | 1.56 -0.90 0.91 | 0.00 0.00 -0.03 | 0.14 0.00 | 1.42 1.31", "Ga3 | -2.16 -0.84 1.03 | 0.01 0.02 0.00 | 0.01 0.00 | 1.70 1.68", "Ga4 | -0.34 2.29 1.03 | -0.01 -0.02 0.00 | 0.01 0.00 | 1.70 1.68", "Ga5 | -0.30 0.17 3.36 | -0.01 0.01 -0.17 | 0.02 0.00 | 1.72 1.73", "N2 | -0.28 0.16 5.37 | 0.00 0.00 -0.05 | 0.00 0.00 | -1.68 -1.67"]}, "curves_in_HSE06": {"columns": "x | Q in u½Å | the cell's energy in eV above its own minimum, of B_Ga–Ga_i(0) | of B_Ga–Ga_i(-1). Brackets mark a point that the curve leaves out, as one charge's electrons are changing their state there or before it, and a dash one that wasn't obtained.", "points": ["-2.06 | -5.48 | 2.560 | –", "-1.52 | -4.05 | 1.404 | –", "-1.00 | -2.68 | 0.606 | (1.807)", "-0.49 | -1.30 | 0.141 | (1.277)", "0.00 | 0.00 | 0.000 | 0.739", "0.25 | 0.67 | 0.036 | 0.460", "0.50 | 1.33 | 0.147 | 0.228", "0.75 | 2.00 | 0.338 | 0.064", "1.00 | 2.67 | 0.628 | 0.000", "1.38 | 3.69 | 1.356 | 0.215", "1.62 | 4.31 | 2.079 | 0.654", "1.84 | 4.92 | 3.146 | 1.465", "2.05 | 5.47 | 4.565 | 2.677"]}, "host_crystal": {"primitive_cell_Å": ["3.1839 0.0000 0.0000", "-1.5920 2.7574 0.0000", "0.0000 0.0000 5.1846"], "supercell_matrix": [[3, -1, 1], [-2, -3, 2], [1, -2, -2]], "nearest_image_Å": 12.6, "means_over_directions_in_r²SCAN": {"optical_permittivity": 5.43, "static_permittivity": 9.95, "mean_longitudinal_optical_phonon_meV": 91}, "masses_of_one_band_and_valley_in_HSE06": {"electron": {"density_of_states": 0.2, "harmonic_mean": 0.2}, "hole": {"density_of_states": 1.4, "harmonic_mean": 0.51}}}, "notes_on_the_results": {"notes_with_values_in_HSE06_unless_they_name_another_method": ["In r²SCAN the level lies outside the gap, so one of the two charges would give up its carrier to a band.", "In r²SCAN the bound on the hole's barrier holds only on this straight line. Two parabolas with the mean relaxation energy would cross at under half that height, so a bent path may be far lower."]}, "run_times": ["HSE06 relaxation and search for lower electronic states in our DFT code, 3 runs (157 atoms): 20 to 26 s each on one H100.", "HSE06 in our DFT code: both charges' relaxations, the points of both curves, and the searches for lower electronic states (157 atoms): 174 s on one H100.", "HSE06 relaxation of the perfect supercell, and band edges in the primitive cell, in our DFT code (156 atoms): 19 s on one H200.", "HSE06 electron–phonon couplings with the band edges in our DFT code (157 atoms): 120 s on one H100.", "DD-r²SCAN in our DFT code: both charges' relaxations, the points of both curves, and the searches for lower electronic states (157 atoms): 217 s on one H100.", "DD-r²SCAN relaxation of the perfect supercell, and band edges in the primitive cell, in our DFT code (156 atoms): 17 s on one H200.", "HISS in our DFT code: both charges' relaxations, the points of both curves, and the searches for lower electronic states (157 atoms): 303 s on one H100.", "HISS relaxation of the perfect supercell, and band edges in the primitive cell, in our DFT code (156 atoms): 28 s on one H200.", "r²SCAN in our DFT code: both charges' relaxations, the points of both curves, and the searches for lower electronic states (157 atoms): 914 s on 32 vCPUs (AMD EPYC 9755).", "r²SCAN relaxation of the perfect supercell, and band edges in the primitive cell, in our DFT code (156 atoms): 12 s on one H200."]}